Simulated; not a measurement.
{"formula": "Ba3Sr5Ti8O24", "space_group": "P4/mmm", "property": "electric field gradients and quadrupole couplings", "method": {"name": "r²SCAN", "program": "dft", "known_error": "In our tests on 74 crystals, 83 quadrupole couplings of various elements lay typically 10% from the measured ones, and within 25% four times in five, though small ones can be far off."}, "notes": ["The gradients are for atoms at rest. Vzz is the tensor's principal value of largest size. A coupling is the size of eQVzz/h, for the isotope's tabulated quadrupole moment Q (Stone, IAEA, INDC(NDS)-0833, 2021). A site's number counts its element's sites in the structure's order.", "The remaining notes are on the crystal's structure and ground state.", "The gap in r²SCAN is typically 20 to 30% too narrow, by our tests."], "structure": {"cell": {"a": 7.88, "c": 7.879}, "sites": [["Ba", "1a", 0, 0, 0], ["Ba", "2f", 0, 0.5, 0], ["Sr", "1b", 0, 0, 0.5], ["Sr", "1c", 0.5, 0.5, 0], ["Sr", "1d", 0.5, 0.5, 0.5], ["Sr", "2e", 0, 0.5, 0.5], ["Ti", "8r", 0.2513, 0.2513, 0.2538], ["O", "4j", 0.2534, 0.2534, 0], ["O", "4k", 0.2515, 0.2515, 0.5], ["O", "8s", 0.251, 0, 0.2575], ["O", "8t", 0.2528, 0.5, 0.2554]], "relaxed_in": "r²SCAN", "starting_structure": "a calculated one from the Materials Project"}, "values": {"sites": {"Ba1": {"Vzz_1e21_V_per_m2": -0.84, "asymmetry": 0.0, "isotope": "137Ba", "quadrupole_coupling_size_MHz": 4.77, "highest_NQR_line_MHz": 2.39}, "Ba2": {"Vzz_1e21_V_per_m2": -1.35, "asymmetry": 0.7, "isotope": "137Ba", "quadrupole_coupling_size_MHz": 7.71, "highest_NQR_line_MHz": 4.16}, "Sr1": {"Vzz_1e21_V_per_m2": -0.52, "asymmetry": 0.0, "isotope": "87Sr", "quadrupole_coupling_size_MHz": 3.84, "highest_NQR_line_MHz": 0.641}, "Sr2": {"Vzz_1e21_V_per_m2": 0.73, "asymmetry": 0.0, "isotope": "87Sr", "quadrupole_coupling_size_MHz": 5.35, "highest_NQR_line_MHz": 0.892}, "Sr3": {"Vzz_1e21_V_per_m2": -0.56, "asymmetry": 0.0, "isotope": "87Sr", "quadrupole_coupling_size_MHz": 4.15, "highest_NQR_line_MHz": 0.691}, "Sr4": {"Vzz_1e21_V_per_m2": 0.64, "asymmetry": 0.56, "isotope": "87Sr", "quadrupole_coupling_size_MHz": 4.68, "highest_NQR_line_MHz": 0.76}, "Ti": {"Vzz_1e21_V_per_m2": -0.23, "asymmetry": 0.08, "Vzz_axis": "at 50° to its shortest bond (to O)", "isotope": "49Ti", "quadrupole_coupling_size_MHz": 1.36, "highest_NQR_line_MHz": 0.292}, "O1": {"Vzz_1e21_V_per_m2": 2.34, "asymmetry": 0.28, "isotope": "17O", "quadrupole_coupling_size_MHz": 1.45, "highest_NQR_line_MHz": 0.429}, "O2": {"Vzz_1e21_V_per_m2": 1.95, "asymmetry": 0.05, "isotope": "17O", "quadrupole_coupling_size_MHz": 1.2, "highest_NQR_line_MHz": 0.361}, "O3": {"Vzz_1e21_V_per_m2": 2.18, "asymmetry": 0.06, "isotope": "17O", "quadrupole_coupling_size_MHz": 1.35, "highest_NQR_line_MHz": 0.404}, "O4": {"Vzz_1e21_V_per_m2": 2.05, "asymmetry": 0.22, "isotope": "17O", "quadrupole_coupling_size_MHz": 1.27, "highest_NQR_line_MHz": 0.377}}}, "ground_state": {"method": "r²SCAN", "program": "dft", "energy_above_hull_meV_per_atom": 5, "magnetic_order": "none"}, "notes_on_the_results": {"notes": ["Among the atoms of Ti, Vzz lies along 4 different directions."]}, "run_times": {"this_property": ["r²SCAN single point with electric field gradients (40 atoms, 5×5×5 k-mesh): 15 s on 16 vCPUs (AMD EPYC)."]}}